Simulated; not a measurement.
{"formula": "ZnAlON", "space_group": "Pmc2_1", "property": "point defect", "of": {"defect": "Zn vacancy"}, "method": {"name": "r²SCAN supercell at one k-point, searched from several starting structures in PBEsol, corrected for its size, and set against HSE06's band edges", "program": "VASP 6.6.1, with our DFT code for the band edges and the permittivity, and pydefect 0.10.1 for the correction", "known_error": "This sort of defect wasn't checked systematically, but donors' levels deeper than 0.1 eV were 0.4 eV from measured ones on average, and anion vacancies' 0.6 eV, and localised holes were up to 0.8 eV too deep; formation energies were 0.5 eV off for Schottky and Frenkel pairs, nearly all in halides, and a like calculation of neutral oxygen vacancies was 0.8 eV off."}, "notes": ["Charges from +4 to −2 were calculated, in a supercell of 64 atoms whose images lie 9.8 Å apart. There, at one mean-value k-point, away from Γ, VASP relaxed 33 defect structures with PBEsol, and then, with r²SCAN, the best at each charge that the defect held. A relaxation stops, often at its first step in the second functional, once it is predicted to gain under 4 meV more in the first or 8 meV in the second, and that gain is counted. One that runs out of steps may have up to 50 meV left. The size correction (after Kumagai and Oba) uses a static permittivity of 8.4 to 10.0 by axis.", "At a charge of 0 or above, the vacancy's holes can bond the anions around it in many ways. So further starting structures brought those anions together, or moved one towards the empty site. The most promising new structures, if any, were also relaxed in r²SCAN, and count where it finds them clearly lower. A still lower one isn't ruled out.", "The remaining notes are on the crystal's structure and ground state.", "The gap of an oxide of Zn, Cd, In or tetravalent Sn in r²SCAN is often half the real one."], "caution": "Some of these results are doubtful; see the notes after them.", "structure": {"cell": {"a": 3.146, "b": 5.514, "c": 5.084}, "sites": [["Zn", "2a", 0, 0.1504, 0], ["Al", "2b", 0.5, 0.3352, 0.4872], ["O", "2b", 0.5, 0.3609, 0.8456], ["N", "2a", 0, 0.1899, 0.3849]], "relaxed_in": "r²SCAN", "starting_structure": "a calculated one from the Open Quantum Materials Database"}, "values": {"host_band_gap_eV": 3.44, "stable_charges": null, "transition_levels": [{"charges": "+3/+2", "above_valence_band_eV": null, "below_conduction_band_eV": null}, {"charges": "+2/0", "above_valence_band_eV": null, "below_conduction_band_eV": null}, {"charges": "0/-1", "above_valence_band_eV": null, "below_conduction_band_eV": null}, {"charges": "-1/-2", "above_valence_band_eV": 2.4, "below_conduction_band_eV": 1.05, "kind": "hole localised at the defect"}], "formation_energy_with_fermi_level_at_valence_band_top_eV": {"+4": 3.87, "+3": 3.5, "+2": null, "+1": 4.88, "0": 4.16, "-1": 5.64, "-2": 8.04}, "formation_energy_with_fermi_level_in_mid_gap_eV": 3.92, "growth_for_these_energies": {"chemical_potentials_from_elements_at_0_K_eV": {"Zn": 0.0}, "in_equilibrium_with": ["elemental Zn", "solid AlN from the Materials Project", "solid ZnAl₂O₄ from the Materials Project"]}, "unpaired_electrons": {"+3": 1, "+2": 0, "0": 2, "-1": 1, "-2": 0}, "capture_of_a_carrier": {"charge_before": -1, "captures": "electron", "zero_phonon_line_eV": 1.04, "relaxation_energy_eV": 0.7, "mean_phonon_energy_meV": 72, "huang_rhys_factor": 9.7, "classical_barrier_to_nonradiative_capture_eV": 0.04, "emission_peak_if_radiative_eV": null, "emission_width_at_300_K_eV": null}}, "ground_state": {"method": "r²SCAN", "program": "our DFT code", "energy_above_hull_meV_per_atom": 0, "magnetic_order": "none"}, "notes_on_the_results": {"notes": ["Aligned by the mean electrostatic potential, HSE06's valence-band top lies 0.74 eV below r²SCAN's, and its conduction-band bottom 0.20 eV above r²SCAN's, whose gap is 2.50 eV with the supercell's settings. Unless it is said below, a deep level stays put while those edges move, so its depth changes by that edge's shift.", "The level (0/−1) isn't settled, since if the localised hole comes out too deep, it comes out too near the valence band. The crossing (0/−2) doesn't depend on that, and lies 1.94 eV above the valence-band top. At the level (−1/−2) the hole is localised on a single N (one with 2 Al and 1 Zn neighbours). Its energy is taken from the orbital that it empties, in the distorted cell with that orbital filled, since r²SCAN would spread it out, and moves with the valence-band top from r²SCAN to HSE06.", "At a charge of −2, its 2 nearest N (at first 1.97 Å away) move about 0.15 Å outwards, and its 2 nearest O (at first 2.11 Å away) move about 0.15 Å outwards. At a charge of 0, with two unpaired electrons and 78% of the atoms' spin on two N, its 2 nearest N (at first 1.97 Å away) move about 0.25 Å outwards, and its 2 nearest O (at first 2.11 Å away) move about 0.1 Å outwards. At a charge of +3, with one unpaired electron and 71% of the atoms' spin on one N, one N atom nearby moves 2.0 Å, into the empty site, and then has 1 N at 1.21 Å. At a charge of −1 the defect has the localised hole. 70% of its orbital is on one N. The N's 2 bonds to Al, of 1.78 Å, lengthen by 0.07 Å, and its bond to Zn, of 1.90 Å, lengthens by 0.03 Å.", "At a charge of +4 it or the atoms near it can rearrange, but the best such structure that was found misses being stable by 0.36 eV where it comes nearest: one N atom nearby moves 1.7 Å, into the empty site, and then has 1 N at 1.12 Å.", "By these energies the crystal can't form from N₂ and O₂ at 1000 K and 1 bar (−1.03 eV for N and −1.10 eV for O), so the growth that needs the least of those gases is taken, whether or not it is the best.", "At a charge of −1 the defect can capture an electron from the conduction-band bottom, which frees 1.04 eV. The atoms then move, by 1.6 amu^½ Å in mass-weighted distance, and give 0.70 eV to phonons, so the emission peaks at 0.35 eV. Of that relaxation, 0.25 eV is the correction for the cell's size, mostly for the ions' polarisation beyond it. The motion and its forces are only those within the cell. By the forces that set off that motion, the phonons' mean energy is 72 meV, and so the Huang–Rhys factor is 9.7. That makes the band 0.53 eV wide at half its height in the cold, and 0.56 eV at 300 K. The two states' parabolas cross 0.04 eV up, which is the classical barrier to capture without light. Any error in HSE06's gap passes into these energies. Stiff modes rule the phonons' mean energy, so the Huang–Rhys factor is a lower bound. By these energies so much of what the capture frees goes to phonons that it would hardly give light, so its peak and width are only for information. In our tests in GaN, this method's emission peaks were 0.15 to 0.9 eV too low.", "The closed shell at a charge of +2 came out unstable beside a stable open one, from whose structure it wasn't started. So a lower form or spin of it may have been missed, and its energy and levels aren't settled. With the Fermi level at the valence-band top, Al on Zn's site and a distant vacancy of Al together cost 2.4 eV less, so there this vacancy may turn into such a pair.", "These numbers aren't settled, and are only for information. The charges that came out stable are +3, 0, −1 and −2. With the Fermi level at the valence-band top, the formation energy came out at 4.35 eV at a charge of +2. Counted from the valence-band top, the runs put the level (+3/0) at 0.22 eV and the level (0/−1) at 1.48 eV.", "The size correction reaches 3.0 eV, so the energy at a charge of +4 and +3 is less sure. Its structure at a charge of +2 isn't described here, and may differ by bonds that are broken or made. Each charge's spin was chosen at a k-point that splits degenerate levels, and in PBEsol unless another came close there, so a higher one may be the true one. Only the nearest neighbours are listed, so longer bonds may be left out. HSE06 often makes so wide a gap too narrow, by a few tenths of an eV or, in the widest, by over 2 eV, so levels may lie further from one edge or both than is given, and one just inside the true gap may be missed. The edges' error also passes into the formation energies of charged states, and of those with a shallow or localised carrier."]}, "run_times": {"this_property": ["Our DFT code, r²SCAN single point (8 atoms, 108 k-points): 6 s on 4 vCPUs (AMD EPYC).", "Our DFT code, HSE06 single point with band energies (8 atoms, 108 k-points, bands at 4 k-points): 34 s on 16 vCPUs (AMD EPYC).", "Our DFT code, r²SCAN single point with band energies (8 atoms, 250 k-points, bands at 4 k-points): 9 s on 4 vCPUs (AMD EPYC).", "Our DFT code, r²SCAN DFPT Γ-point phonons, permittivity and Born charges with their ground state (8 atoms, 168 k-points, further k-points of its own for the field's response): 18 s on 16 vCPUs (AMD EPYC).", "pydefect, finite-size charge corrections, 35 runs: 2 to 3 s each on 4 vCPUs (AMD EPYC), summing to 79 s.", "Its runs, timed or not, include those on the perfect crystal, and any on an element, but not those behind its hull of competing phases."]}}